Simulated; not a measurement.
{"formula": "Sr2ZrTiO6", "space_group": "I4/m", "property": "Bader charges", "method": {"name": "r²SCAN, with Bader's analysis of the density", "program": "our DFT code", "known_error": "In our tests on over 100 crystals, our DFT code's and VASP's mean charges of an element differed by 0.01 e in the median, and by about 0.3 e at most, in perchlorates, where our DFT code's match a calculation with all the electrons."}, "notes": ["A Bader charge is not an oxidation state: in a salt it's usually smaller, and in an alloy it also counts how the atoms share the space.", "Our own script averages the atoms' charges, and gives any maximum of the density on a bond between two like atoms of a non-metal or metalloid to those atoms.", "The remaining notes are on the crystal's structure and ground state.", "In a wide-gap oxide of Ti, V, Nb, Ta, Mo or W, the gap in r²SCAN is typically 0 to 15% below the measured edge of absorption, by our tests."], "values": {"mean_charges_e": {"Sr": 1.62, "Zr": 2.62, "Ti": 2.36, "O": -1.37}, "mean_basin_volumes_Å3": {"Sr": 16.1, "Zr": 9.7, "Ti": 6.7, "O": 13.4}}, "structure": {"cell": {"a": 5.642, "c": 8.105}, "sites": [["Sr", "4d", 0, 0.5, 0.25], ["Zr", "2a", 0, 0, 0], ["Ti", "2b", 0, 0, 0.5], ["O", "4e", 0, 0, 0.2571], ["O", "8h", 0.2148, 0.3005, 0]], "relaxed_in": "r²SCAN", "starting_structure": "a calculated one from the Materials Project"}, "ground_state": {"method": "r²SCAN", "program": "our DFT code", "energy_above_hull_meV_per_atom": 14, "magnetic_order": "none"}, "run_times": {"this_property": ["Our DFT code, r²SCAN single point with Bader charges (10 atoms, 300 k-points): 9 s on 4 vCPUs (AMD EPYC)."]}}